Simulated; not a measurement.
{"material": "amorphous SiO₂/largely crystalline HfO₂ with an oxide layer of 75% Zr and 25% Ca", "family": "dipole layers between amorphous silica and largely crystalline hafnia", "design": {"dopant": "Zr", "codopant": "Ca", "share": 25}, "added_cations_1e14_per_cm2": {"Ca": 1.81, "Zr": 5.44}, "method": "Learned potentials made this structure. NEP89 quenched the two films, and PET-MAD relaxed them, and then, with every mass set to 25 u, melted the middle of the stack at 5000 K, held it at 3200 K for 4.5 ps, cooled it to 1400 K in 9 ps and then to 100 K, and relaxed it. r²SCAN at 500 eV (PAW, Γ point, dipole correction) then relaxed it for up to 12 steps, towards 0.12 eV/Å. Atoms tagged 0 stayed where the potentials put them, and those tagged 2 moved as one body. The undoped stacks' and crystalline oxides' values were calculated beforehand in the DFT code, with the same PAW files. A threshold shift is the vacuum step of a blank, which is the same stack with a layer of HfO₂, less this stack's.", "check_against_measurements": "This method missed its check: for six elements, differences between mean shifts were 0.32 V off, where 0.25 was allowed and predicting no change gives 0.44. That supports a large change's direction, and not its size. The other quantities are unchecked. No measured shift was compared for Ca. No measured shift was compared for Zr.", "limits": "There is no silicon channel, gate metal or fixed charge, and the layer was put at the interface by hand. The potentials have no explicit long-range electrostatics. PET-MAD's energies favour large dipoles more than r²SCAN's do, so it probably exaggerates differences between layers. The slab's free faces can set its gap. The melt's height is fixed by an assumed volume for each oxide, which the added thickness mostly repeats.", "note": "This is one small glass. Its step scatters from glass to glass by 0.6 to 1.2 V, depending on the layer, so only the mean of many is a prediction. A state's shares are as the DFT code divides it among the atoms, and another division would give other shares.", "zero_of_the_shifts": "The blank only adds HfO₂ to HfO₂, which should shift nothing, yet its vacuum step lies 0.26 ± 0.05 V from that of the stack with no layer, for an unknown cause. So the zero of these shifts is unsure by about that much, and those from the blank were mostly more negative than the measured ones.", "threshold_shift_of_all_cells_V": {"mean": -0.308, "standard_error": 0.065, "cells": 126, "mean_from_the_stack_with_no_layer": -0.053}, "r2SCAN": {"vacuum_step_hafnia_less_silica_eV": -2.481, "slab_gap_eV": 3.755, "highest_filled_state_shares": {"O": 0.94, "Si": 0.0, "Hf": 0.0, "Zr": 0.03, "Ca": 0.02}, "lowest_empty_state_shares": {"O": 0.39, "Si": 0.0, "Hf": 0.59, "Zr": 0.02, "Ca": 0.0}, "threshold_shift_V": 0.801, "largest_force_left_eV_per_angstrom": 0.041, "dopants": {"Ca": {"effective_coordination_number": 4.34, "oxygen_bond_angstrom": 2.343, "share_of_its_oxygens_on_Si": 0.88, "share_of_its_oxygens_on_Hf": 0.25}, "Zr": {"effective_coordination_number": 4.98, "oxygen_bond_angstrom": 2.063, "share_of_its_oxygens_on_Si": 0.31, "share_of_its_oxygens_on_Hf": 0.58}}, "Si_O_Si_bridges": 40, "oxygens_on_one_Si": 16, "O_O_bonds": 0}, "structure_from_the_learned_potentials": {"cell_angstrom": [10.5, 10.5, 29.0], "elements": "O O Si O O Si O Si Si O O O Si O O O O O O O O O O Si O O O O O Si Si O Si Si O O O O Si O O O O Si Si O Si Si Si O O Si Si O Si O O O Si O O O Si O Si O O Si O O O Si O O Hf O O O Hf O Hf O O O O O O Hf O O Hf O O O O O Hf O Hf O Hf O Hf O Hf Hf O Hf Hf Hf O Hf O O Hf O O Hf O Hf O Hf O O O O O O O O Hf Hf O Hf O O O O Hf O Hf O O O O Zr O Zr Zr O O O Zr O O Ca O O O O O Zr Zr O Ca O", "tags": "1011100100000111101111000110011001011110001000101000001011010010000110101212212112111221121111211222112222122221212121221122122111121112222112121111111111111111111111", "positions_angstrom": [[8.583, 2.107, 11.778], [4.267, 9.809, 8.719], [1.283, 0.353, 11.543], [1.309, 8.497, 16.151], [0.036, 0.796, 10.58], [1.011, 0.326, 6.672], [6.202, 9.382, 6.799], [5.605, 4.242, 11.289], [4.406, 6.244, 7.141], [1.91, 1.123, 5.57], [3.037, 5.492, 7.531], [6.726, 3.792, 5.111], [10.164, 8.204, 6.559], [1.043, 6.349, 9.929], [10.058, 4.367, 10.994], [1.043, 9.989, 12.874], [3.166, 4.409, 14.438], [7.624, 4.59, 7.529], [2.181, 9.916, 10.523], [8.184, 0.384, 16.352], [4.528, 1.289, 12.368], [3.496, 1.444, 9.745], [8.337, 10.475, 7.789], [10.288, 6.881, 9.101], [7.386, 8.302, 8.838], [1.715, 3.932, 9.245], [8.193, 10.26, 10.571], [5.408, 3.419, 7.393], [9.9, 5.67, 8.095], [6.547, 6.838, 12.23], [0.996, 1.607, 15.519], [10.489, 1.35, 7.377], [3.357, 1.663, 6.097], [1.042, 4.794, 10.463], [8.288, 2.269, 6.458], [1.95, 4.851, 11.791], [5.462, 5.859, 11.499], [2.126, 5.394, 18.895], [8.033, 8.603, 10.293], [9.252, 4.658, 5.607], [2.946, 2.609, 7.378], [0.332, 9.541, 5.946], [6.933, 8.203, 11.418], [2.288, 4.052, 7.706], [7.985, 3.82, 6.139], [8.599, 2.178, 9.093], [9.0, 1.256, 10.484], [4.647, 9.438, 7.178], [2.9, 0.016, 9.204], [0.233, 6.815, 5.924], [1.908, 10.267, 7.896], [6.268, 4.406, 8.382], [8.918, 1.454, 7.696], [4.84, 5.424, 5.775], [3.581, 2.007, 11.28], [10.433, 8.205, 8.173], [5.938, 7.339, 13.632], [6.408, 3.938, 9.885], [7.622, 9.087, 7.453], [9.287, 7.552, 10.273], [4.16, 0.255, 6.325], [5.475, 5.844, 8.349], [3.545, 5.157, 15.835], [4.175, 7.852, 6.931], [10.364, 5.351, 6.562], [8.543, 8.26, 6.4], [1.026, 4.237, 6.705], [5.129, 7.81, 14.947], [1.965, 7.379, 13.615], [4.233, 2.712, 5.181], [4.151, 3.538, 11.184], [5.255, 3.833, 5.796], [7.322, 2.639, 17.354], [6.801, 0.599, 23.829], [6.793, 0.58, 17.875], [6.804, 4.098, 23.838], [1.55, 0.596, 23.829], [8.018, 9.128, 18.0], [2.845, 9.339, 23.46], [7.931, 4.183, 14.575], [3.753, 5.992, 19.839], [9.571, 2.346, 22.07], [5.027, 0.591, 20.365], [7.916, 6.01, 12.386], [6.586, 1.726, 14.666], [9.242, 7.598, 23.881], [6.849, 5.845, 21.877], [6.018, 4.106, 18.066], [4.682, 4.074, 20.02], [6.846, 9.348, 21.872], [0.855, 4.012, 17.844], [2.831, 7.863, 18.997], [7.774, 7.392, 19.642], [10.243, 6.064, 18.098], [6.85, 2.355, 21.875], [10.215, 4.129, 20.252], [8.807, 2.537, 19.942], [1.598, 5.842, 21.877], [2.848, 2.342, 23.463], [6.802, 7.6, 23.83], [9.044, 9.154, 19.823], [7.335, 5.699, 17.227], [8.097, 9.345, 23.455], [4.318, 9.341, 22.07], [0.184, 0.596, 22.355], [8.098, 2.344, 23.459], [5.456, 9.458, 18.294], [8.098, 5.845, 23.462], [2.846, 5.84, 23.464], [0.183, 7.595, 22.356], [3.991, 7.592, 23.887], [2.148, 9.188, 14.396], [3.996, 4.091, 23.889], [10.275, 0.504, 20.265], [5.432, 7.593, 22.359], [10.22, 7.564, 20.322], [4.32, 5.843, 22.076], [0.937, 0.837, 18.652], [1.549, 7.592, 23.832], [0.186, 4.096, 22.36], [5.158, 2.072, 18.278], [4.126, 9.348, 19.765], [9.242, 0.593, 23.88], [9.569, 9.346, 22.064], [6.216, 8.137, 16.091], [3.99, 0.587, 23.882], [1.6, 2.352, 21.876], [4.537, 4.139, 16.619], [2.757, 0.255, 19.258], [7.838, 0.744, 19.514], [6.507, 7.506, 17.95], [5.437, 4.095, 22.363], [2.05, 2.619, 18.93], [3.845, 2.141, 19.745], [2.273, 0.851, 14.851], [4.322, 2.345, 22.076], [1.596, 9.343, 21.873], [9.245, 4.093, 23.883], [5.431, 0.593, 22.357], [5.102, 6.042, 18.372], [1.418, 7.21, 17.747], [1.553, 4.095, 23.837], [10.174, 5.175, 13.909], [9.57, 5.845, 22.073], [2.032, 5.621, 16.437], [1.618, 5.494, 13.57], [7.672, 4.157, 19.561], [9.088, 5.848, 19.794], [8.677, 4.209, 12.507], [10.11, 1.883, 14.717], [0.503, 0.499, 16.683], [1.571, 2.882, 16.339], [8.887, 5.581, 15.676], [5.005, 7.6, 20.335], [4.124, 9.042, 14.618], [4.247, 2.205, 14.53], [9.703, 4.083, 16.571], [9.209, 7.628, 15.746], [2.056, 1.78, 11.853], [10.052, 2.366, 18.421], [0.048, 9.181, 18.394], [8.242, 2.377, 15.531], [9.551, 9.356, 16.564], [4.245, 6.58, 15.546], [6.685, 1.13, 12.539], [6.574, 3.59, 12.382]]}, "structure_after_r2SCAN": {"cell_angstrom": [10.5, 10.5, 29.0], "elements": "O O Si O O Si O Si Si O O O Si O O O O O O O O O O Si O O O O O Si Si O Si Si O O O O Si O O O O Si Si O Si Si Si O O Si Si O Si O O O Si O O O Si O Si O O Si O O O Si O O Hf O O O Hf O Hf O O O O O O Hf O O Hf O O O O O Hf O Hf O Hf O Hf O Hf Hf O Hf Hf Hf O Hf O O Hf O O Hf O Hf O Hf O O O O O O O O Hf Hf O Hf O O O O Hf O Hf O O O O Zr O Zr Zr O O O Zr O O Ca O O O O O Zr Zr O Ca O", "tags": "1011100100000111101111000110011001011110001000101000001011010010000110101212212112111221121111211222112222122221212121221122122111121112222112121111111111111111111111", "positions_angstrom": [[8.617, 2.021, 11.774], [4.267, 9.809, 8.719], [1.289, 0.196, 11.557], [1.386, 8.132, 16.044], [0.042, 0.679, 10.597], [1.011, 0.326, 6.672], [6.202, 9.382, 6.799], [5.593, 4.134, 11.275], [4.406, 6.244, 7.141], [1.91, 1.123, 5.57], [3.037, 5.492, 7.531], [6.726, 3.792, 5.111], [10.164, 8.204, 6.559], [1.031, 6.323, 9.94], [10.032, 4.306, 10.925], [1.071, 9.758, 12.85], [3.33, 4.152, 14.309], [7.624, 4.59, 7.529], [2.197, 9.813, 10.507], [8.338, 0.008, 16.236], [4.534, 1.153, 12.325], [3.418, 1.416, 9.75], [8.337, 10.475, 7.789], [10.288, 6.881, 9.101], [7.386, 8.302, 8.838], [1.706, 3.901, 9.226], [8.173, 10.223, 10.575], [5.408, 3.419, 7.393], [9.9, 5.67, 8.095], [6.561, 6.723, 12.176], [1.146, 1.265, 15.415], [10.489, 1.35, 7.377], [3.357, 1.663, 6.097], [1.014, 4.752, 10.423], [8.288, 2.269, 6.458], [1.937, 4.699, 11.742], [5.468, 5.754, 11.456], [2.28, 5.0, 18.762], [8.031, 8.564, 10.29], [9.252, 4.658, 5.607], [2.946, 2.609, 7.378], [0.332, 9.541, 5.946], [6.939, 8.11, 11.399], [2.288, 4.052, 7.706], [7.985, 3.82, 6.139], [8.599, 2.178, 9.093], [9.028, 1.2, 10.459], [4.647, 9.438, 7.178], [2.885, -0.023, 9.201], [0.233, 6.815, 5.924], [1.908, 10.267, 7.896], [6.268, 4.406, 8.382], [8.918, 1.454, 7.696], [4.84, 5.424, 5.775], [3.548, 1.912, 11.299], [10.433, 8.205, 8.173], [5.924, 7.206, 13.561], [6.388, 3.868, 9.863], [7.622, 9.087, 7.453], [9.291, 7.532, 10.276], [4.16, 0.255, 6.325], [5.475, 5.844, 8.349], [3.701, 4.847, 15.731], [4.175, 7.852, 6.931], [10.364, 5.351, 6.562], [8.543, 8.26, 6.4], [1.026, 4.237, 6.705], [5.221, 7.565, 14.947], [2.163, 7.124, 13.515], [4.233, 2.712, 5.181], [4.137, 3.435, 11.206], [5.255, 3.833, 5.796], [7.466, 2.235, 17.235], [6.976, 0.172, 23.724], [6.946, 0.166, 17.75], [6.979, 3.671, 23.734], [1.725, 0.17, 23.725], [8.18, 8.759, 17.916], [3.02, 8.912, 23.356], [8.068, 3.844, 14.509], [3.907, 5.584, 19.715], [9.746, 1.92, 21.965], [5.194, 0.176, 20.263], [7.922, 5.892, 12.38], [6.705, 1.388, 14.546], [9.418, 7.172, 23.777], [7.024, 5.418, 21.772], [6.163, 3.702, 17.947], [4.834, 3.653, 19.902], [7.021, 8.922, 21.767], [1.007, 3.607, 17.737], [3.005, 7.453, 18.863], [7.952, 6.982, 19.529], [10.381, 5.663, 17.992], [7.025, 1.928, 21.77], [10.378, 3.718, 20.159], [8.968, 2.12, 19.832], [1.773, 5.416, 21.772], [3.023, 1.916, 23.358], [6.977, 7.173, 23.726], [9.221, 8.743, 19.713], [7.463, 5.294, 17.123], [8.272, 8.918, 23.351], [4.493, 8.914, 21.965], [0.359, 0.17, 22.251], [8.273, 1.918, 23.355], [5.617, 9.042, 18.22], [8.273, 5.419, 23.358], [3.022, 5.414, 23.36], [0.358, 7.169, 22.252], [4.166, 7.166, 23.783], [2.239, 8.907, 14.335], [4.171, 3.664, 23.784], [10.439, 0.081, 20.169], [5.607, 7.166, 22.255], [10.397, 7.145, 20.22], [4.495, 5.416, 21.972], [1.102, 0.423, 18.553], [1.725, 7.166, 23.728], [0.362, 3.669, 22.255], [5.294, 1.651, 18.139], [4.286, 8.932, 19.666], [9.417, 0.166, 23.776], [9.744, 8.92, 21.959], [6.385, 7.846, 16.026], [4.165, 0.161, 23.778], [1.775, 1.926, 21.771], [4.665, 3.786, 16.504], [2.91, -0.155, 19.193], [7.99, 0.362, 19.395], [6.686, 7.103, 17.835], [5.612, 3.668, 22.259], [2.218, 2.196, 18.792], [4.008, 1.712, 19.618], [2.438, 0.539, 14.758], [4.498, 1.918, 21.971], [1.771, 8.917, 21.769], [9.421, 3.667, 23.778], [5.607, 0.166, 22.253], [5.279, 5.642, 18.286], [1.546, 6.834, 17.646], [1.728, 3.668, 23.733], [10.261, 4.958, 13.86], [9.745, 5.419, 21.968], [2.175, 5.304, 16.301], [1.724, 5.257, 13.544], [7.84, 3.747, 19.445], [9.25, 5.43, 19.697], [8.688, 4.085, 12.446], [10.258, 1.52, 14.622], [0.685, 0.139, 16.579], [1.74, 2.552, 16.206], [9.049, 5.203, 15.632], [5.15, 7.182, 20.248], [4.184, 8.79, 14.744], [4.36, 1.942, 14.512], [9.855, 3.668, 16.497], [9.309, 7.242, 15.722], [2.045, 1.626, 11.914], [10.226, 1.952, 18.332], [0.208, 8.783, 18.29], [8.376, 1.991, 15.397], [9.697, 8.982, 16.45], [4.424, 6.274, 15.544], [6.691, 0.966, 12.377], [6.576, 3.465, 12.346]]}, "run_times": ["melt and quench of 2 cells with the learned potential PET-MAD, 64 runs (166 atoms): 1,982 to 6,646 s each on 4 vCPUs (AMD EPYC, Intel Xeon).", "r²SCAN relaxation, 126 runs (166 atoms): 110 to 870 s each on 16 vCPUs (AMD EPYC, Intel Xeon).", "HSE06 single point, 4 runs (166 atoms): 451 to 991 s each on 16 vCPUs (AMD EPYC, Intel Xeon)."]}